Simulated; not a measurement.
{"formula": "C5H7N3O2", "space_group": "P-1", "property": "band gap under pressure", "method": {"name": "r²SCAN+rVV10, from cells of slightly less and more volume with the shape and atoms relaxed, at 0 K", "program": "dft", "known_error": "In our tests of r²SCAN on nine mostly stiff crystals without moments, the gap's dE/d ln V was on average 1.0 eV from the measured one and its dE/dP 7 meV per GPa, though a soft crystal's error per GPa can be many times that."}, "notes": ["Its molecules, chains or layers are only weakly bound to one another, so the modulus, and any slope per GPa, is rough.", "The remaining notes are on the crystal's structure and ground state.", "In a crystal of molecules, the gap in r²SCAN+rVV10 was typically 35 to 45% narrower than by G₀W₀ in our tests."], "values": {"gap_slope_with_pressure_meV_per_GPa": -136, "gap_slope_with_log_volume_eV": 2.08, "least_direct_gap_slope_with_log_volume_eV": 1.69, "hydrostatic_bulk_modulus_GPa": 15.3}, "structure": {"cell": {"a": 5.631, "b": 6.808, "c": 8.543, "alpha": 69.13, "beta": 86.45, "gamma": 74.84}, "sites": [["C", "2i", -0.0056, 0.2557, 0.1838], ["C", "2i", 0.0375, 0.2542, 0.351], ["C", "2i", 0.2589, 0.2399, 0.4214], ["C", "2i", 0.2896, 0.7272, 0.0122], ["C", "2i", 0.3646, 0.219, 0.7098], ["H", "2i", 0.1919, 0.8812, 0.0251], ["H", "2i", 0.2317, 0.5947, 0.1078], ["H", "2i", 0.2494, 0.2364, 0.8135], ["H", "2i", 0.442, 0.2368, 0.3745], ["H", "2i", 0.4868, 0.7041, 0.0187], ["H", "2i", 0.4582, 0.3489, 0.6637], ["H", "2i", 0.5005, 0.0621, 0.7501], ["O", "2i", 0.1569, 0.2431, 0.0842], ["O", "2i", 0.2398, 0.7294, 0.8474], ["N", "2i", 0.0376, 0.7557, 0.3955], ["N", "2i", 0.1382, 0.7433, 0.5327], ["N", "2i", 0.2039, 0.2339, 0.5774]], "relaxed_in": "r²SCAN+rVV10", "starting_structure": "a measured one from the Crystallography Open Database"}, "ground_state": {"method": "r²SCAN+rVV10", "program": "dft", "energy_above_hull_meV_per_atom": 281, "band_gap_eV": 4.27, "magnetic_order": "none"}, "notes_on_the_results": {"notes": ["With 2% less and more volume (steps of 0.02 in ln V), and the shape and atoms relaxed, the pressure changes by +0.33 and −0.28 GPa, which is a bulk modulus of 15.3 GPa. Each 1% of volume changes a by 0.22%, b by 0.53% and c by 0.21%, and the angles too.", "The r²SCAN+rVV10 gap changes by −41 meV when squeezed and by +42 meV when stretched, so dE/d ln V is 2.08 eV and dE/dP is −136.1 meV per GPa.", "The least direct gap changes by −33 meV when squeezed and by +35 meV when stretched, so its dE/d ln V is 1.69 eV and its dE/dP is −110.8 meV per GPa.", "The remaining notes are on the crystal's structure and ground state.", "Its volume ends 9% smaller than in the measured structure from which it began. The calculation leaves out thermal and zero-point expansion."]}, "run_times": {"this_property": ["r²SCAN+rVV10 relaxation in a fixed cell, 11 runs (34 atoms, 140 k-points): from 15 s (2 steps) to 67 s (9 steps) on 16 vCPUs, summing to 7.6 min.", "r²SCAN+rVV10 single point with band energies, 3 runs (34 atoms, 36 k-points, bands at 77 k-points): 10 to 14 s each on 16 vCPUs (Intel Xeon), summing to 38 s.", "Together these used 2.2 vCPU-hours."]}}